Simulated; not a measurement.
{"formula": "HfTi2Ni3PdAs4", "space_group": "Pm", "property": "band gap", "method": {"name": "HSE06, without phonons or spin–orbit coupling, but for the values that name the coupling", "program": "dft", "known_error": "In our tests HSE06 closed several narrow gaps, of up to 0.3 eV, and an optical one of 0.75 eV. A zero can also be false where the real crystal has a lower symmetry."}, "structure": {"cell": {"a": 6.269, "b": 3.739, "c": 7.236, "beta": 90.72}, "sites": [["Hf", "1a", 0, 0, 0], ["Ti", "1b", 0.0663, 0.5, 0.3708], ["Ti", "1b", 0.5552, 0.5, 0.5036], ["Ni", "1a", 0.3797, 0, 0.25], ["Ni", "1b", 0.161, 0.5, 0.748], ["Ni", "1b", 0.6687, 0.5, 0.1316], ["Pd", "1a", 0.8925, 0, 0.6257], ["As", "1a", 0.2917, 0, 0.575], ["As", "1a", 0.7633, 0, 0.3056], ["As", "1b", 0.2984, 0.5, 0.0624], ["As", "1b", 0.7396, 0.5, 0.8175]], "relaxed_in": "r²SCAN", "starting_structure": "a calculated one from the Open Quantum Materials Database"}, "values": {"band_gap_eV": 0.0, "band_gap_with_spin_orbit_eV": 0.0}, "ground_state": {"method": "r²SCAN", "program": "dft", "energy_above_hull_meV_per_atom": 30, "band_gap_eV": 0.0, "band_gap_with_spin_orbit_eV": 0.0, "magnetic_order": "none"}, "notes_on_the_results": {"notes": ["The valence and conduction bands overlap, by at least 0.40 eV.", "When HSE06 is made self-consistent with spin–orbit coupling, any gap is still under 0.05 eV."]}, "run_times": {"this_property": ["HSE06 single point with band energies (11 atoms, 105 k-points, bands at 14 k-points): 57 s on 16 vCPUs (AMD EPYC).", "HSE06+SOC single point with band energies (11 atoms, 105 k-points, bands at 5 k-points): 4.4 min on 32 vCPUs (AMD EPYC).", "Together these used 2.6 vCPU-hours."]}}